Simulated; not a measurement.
{"formula": "MoNi12Sn3", "space_group": "P4/mmm", "property": "electric field gradients and quadrupole couplings", "method": {"name": "r²SCAN", "program": "our DFT code", "known_error": "In our tests on 74 crystals, none a known magnet or with a U, 83 quadrupole couplings lay typically 10% from the measured ones, but small ones can be far off, and in four salts with nearly degenerate d orbitals Fe's Mössbauer splittings were mostly 1.6 to 3 times too large."}, "notes": ["The gradients are for atoms at rest. Vzz is the tensor's principal value of largest size. A coupling is the size of eQVzz/h, for the isotope's tabulated quadrupole moment Q (Stone, IAEA, INDC(NDS)-0833, 2021). A site's number counts its element's sites in the structure's order.", "Spin–orbit coupling is left out, which can move the gradients at and beside Sn. In our tests it moved some heavy elements' by next to nothing, and Bi's in Bi₂Se₃ by over half.", "The gradients are those of the magnetic state, whose order, uneven filling of the orbitals or slight distortion can give a site a gradient or an asymmetry that the structure's symmetry forbids. Where it makes a site's atoms differ, the largest is given. An NQR line leaves out the hyperfine field of that order, which would split it."], "caution": "Some of these results are doubtful; see the notes after them.", "structure": {"cell": {"a": 3.669, "c": 14.628}, "sites": [["Mo", "1a", 0, 0, 0], ["Ni", "1c", 0.5, 0.5, 0], ["Ni", "1d", 0.5, 0.5, 0.5], ["Ni", "2h", 0.5, 0.5, 0.2445], ["Ni", "4i", 0, 0.5, 0.1169], ["Ni", "4i", 0, 0.5, 0.373], ["Sn", "1b", 0, 0, 0.5], ["Sn", "2g", 0, 0, 0.2484]], "relaxed_in": "r²SCAN", "starting_structure": "a calculated one from the Alexandria database"}, "values": {"sites": {"Mo": {"Vzz_1e21_V_per_m2": 4.47, "asymmetry": 0.0, "Vzz_axis": "along c", "isotope": "95Mo", "quadrupole_coupling_size_MHz": 2.38, "highest_NQR_line_MHz": 0.714}, "Ni1": {"Vzz_1e21_V_per_m2": -3.05, "asymmetry": 0.0, "isotope": "61Ni", "quadrupole_coupling_size_MHz": 12.0, "highest_NQR_line_MHz": 5.98}, "Ni2": {"Vzz_1e21_V_per_m2": -4.19, "asymmetry": 0.0, "isotope": "61Ni", "quadrupole_coupling_size_MHz": 16.4, "highest_NQR_line_MHz": 8.22}, "Ni3": {"Vzz_1e21_V_per_m2": -3.51, "asymmetry": 0.0, "isotope": "61Ni", "quadrupole_coupling_size_MHz": 13.7, "highest_NQR_line_MHz": 6.87}, "Ni4": {"Vzz_1e21_V_per_m2": -3.76, "asymmetry": 0.59, "isotope": "61Ni", "quadrupole_coupling_size_MHz": 14.7, "highest_NQR_line_MHz": 7.78}, "Ni5": {"Vzz_1e21_V_per_m2": -3.99, "asymmetry": 0.19, "isotope": "61Ni", "quadrupole_coupling_size_MHz": 15.6, "highest_NQR_line_MHz": 7.87}, "Sn1": {"Vzz_1e21_V_per_m2": -0.04}, "Sn2": {"Vzz_1e21_V_per_m2": 1.64, "asymmetry": 0.0}}}, "ground_state": {"method": "r²SCAN", "program": "our DFT code", "energy_above_hull_meV_per_atom": 25, "magnetic_order": "ferromagnetic", "kind_of_order_is_decided_in_this_method": false}, "notes_on_the_results": {"notes": ["By Löwdin's projections, Mo's d orbitals hold 5.39 electrons, and dxy + dx²−y² − (dxz + dyz)/2 − dz² is +0.13, with z along the axis of Vzz. These counts move charge from anions to cations, so they compare only between sites with like neighbours, and to about 0.03 electron. A positive imbalance makes Vzz more positive, but uneven p orbitals, which aren't counted, often outweigh it.", "The gradient at Ni1, Ni2, Ni3, Ni4 and Ni5 is less sure than the known error says. In our repeats of gradients over 0.3 × 10²¹ V/m² that passed our other checks, our DFT code's and VASP's sizes differed by over a quarter at 17 of 48 sites of Ni and 12 of 44 of Ir, against 4% of all others.", "At Ni1, Ni2, Ni3, Ni4, Ni5, Sn1 and Sn2, a coarser mesh of k-points may change the gradient by up to a quarter, or by 0.04 × 10²¹ V/m² where it is small.", "At Sn1 the asymmetry comes out as 0.00. Only Vzz is given as a value, and it shows only that the gradient is near zero, since in a metal so small a one may be mostly the k-mesh's noise.", "The remaining notes are on the crystal's structure and ground state.", "The magnetic order is undecided, since the lowest states are too close to rank with confidence. DFT often gives a metal weak moments that the real one lacks, so this one's may not be real."]}, "run_times": {"this_property": ["Our DFT code, r²SCAN single point with electric field gradients, 2 runs (16 atoms, spin-polarised): 68 s (484 k-points) and 95 s (864 k-points) on 16 vCPUs (Intel Xeon).", "Our DFT code, r²SCAN single point (16 atoms, 1,296 k-points, spin-polarised): 3.4 min on 16 vCPUs (Intel Xeon).", "Together these used 97 vCPU-minutes."]}}